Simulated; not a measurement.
{"formula": "Ni3Rh4", "space_group": "Immm", "property": "optical response and colour of a metal", "method": {"name": "r²SCAN", "program": "dft", "known_error": "In our tests on 21 metals, its reflectance near 633 nm missed the measured one by 4 percentage points in the median, but by 19 to 28 in copper, TiN and AuAl₂, and in an earlier test by 38 in VN."}, "notes": ["The spectrum is that of independent particles, without local fields or spin–orbit coupling. The free electrons' damping isn't calculated, but taken as 0.1 eV. The transitions between bands are smeared by 0.1 eV, and their lifetimes, which would smooth peaks and dips, are left out.", "A reflectance is a flat surface's at normal incidence, and the colour is that of its mirror reflection in daylight. They and ε are means over polarisations. The film is free-standing and has that mean ε, and the sunlight is AM1.5G. The sphere is far smaller than the wavelength, and a value for a range is a mean over photon energy.", "These are the figures of the magnetic order that is given, and can change much with that order. The plasma energy and colour can be far off if the moments are false.", "The lowest plasmon is taken as the first energy at which ε₁ rises through zero with an ε₂ under 2, or under 5 if that zero is sharp. The strongest peak of energy loss can lie far higher. Over 8 eV ε₁ often grazes zero, so the plasmon can be many eV wide, and another zero could have counted. Its energy hasn't been tested against measurement.", "The remaining notes are on the crystal's structure and ground state.", "r²SCAN can give a metal moments that are too large, or that the real one lacks, and can choose the wrong order."], "caution": "The crystal's structure or ground state is in some doubt; see the notes after the results.", "values": {"unscreened_plasma_energy_of_free_electrons_eV": 5.48, "least_unscreened_plasma_energy_over_polarisations_eV": 4.58, "polarisation_of_plasmon_and_onset": "along a", "lowest_plasmon_eV": 23.67, "interband_onset_eV": null, "reflectance_percent": {"450 nm": 72, "550 nm": 73, "633 nm": 74, "650 nm": 74}, "permittivity_at_633_nm": {"ε1": -22, "ε2": 34}, "interband_ε2": {"0.5 eV": 155, "0.75 eV": 86, "1 eV": 62, "1.25 eV": 54, "1.5 eV": 45, "2 eV": 32, "3 eV": 14, "5 eV": 4.8}, "plasmonic_quality_−ε1/ε2_at_633_nm": 0.64, "colour_CIELAB": {"L*": 89, "a*": 1, "b*": 1, "C*": 2}, "sunlight_absorbed_by_an_opaque_piece_percent": 24, "daylight_through_a_10_nm_film_percent": 13, "width_of_hyperbolic_range_eV": 0.0, "absorption_of_a_small_sphere_in_water_um2_per_um3": {"400 to 700 nm": 9.1, "700 to 1350 nm": 2.4}, "mean_interband_ε2_from_800_to_2500_nm": 73}, "structure": {"cell": {"a": 2.635, "b": 3.674, "c": 18.327}, "sites": [["Ni", "2a", 0, 0, 0], ["Ni", "4i", 0, 0, 0.1396], ["Rh", "4i", 0, 0, 0.2859], ["Rh", "4i", 0, 0, 0.4286]], "relaxed_in": "r²SCAN", "starting_structure": "a calculated one from the Alexandria database"}, "ground_state": {"method": "r²SCAN", "program": "dft", "energy_above_hull_meV_per_atom": 39, "magnetic_order": "ferromagnetic"}, "notes_on_the_results": {"notes": ["The free electrons' plasma energy is 5.48 eV (6.5 along a, 5.2 along b and 4.6 along c). The plasmon is given for light polarised along a, where the crystal conducts best. That polarisation's ε₁ first rises through zero at 8.57 eV, but with an ε₂ of 2.1 that is too damped to count as a plasmon. With such a loss a zero counts only if its width is under a fifth of its energy, and this one's width is 6.72 eV. The lowest zero that is sharp, or has little loss, is the plasmon at 23.67 eV.", "For light polarised along a, the ε₂ of the transitions between bands is already over 1 at 0.3 eV, the lowest energy that is looked at, so no onset is given. A clear window, in which it stays under 1 just above the plasmon, is looked for only where the plasmon lies under 5 eV.", "At 633 nm, depending on the polarisation, it reflects 75% along a, 75% along b and 73% along c, a contrast of 2 points.", "The absorption of a small sphere of it in water has no strong, clear peak between 0.5 and 5 eV, but rises to 106 μm² per μm³ by 5 eV. The sphere's plasmon needs ε₁ near −3.5 and a small ε₂.", "The remaining notes are on the crystal's structure and ground state.", "Another structure of this formula, one from Alexandria in space group Cm, lies 8 meV per atom below the crystal.", "The ground state leaves out spin–orbit coupling, which is strong on Rh, and can change or remove the moments, and with them the order and any gap."]}, "run_times": {"this_property": ["r²SCAN single point with independent-particle optics (7 atoms, 1,152 k-points, 131 bands, k·p interpolation between the k-points, spin-polarised): 2.8 min on 16 vCPUs (Intel Xeon)."]}}